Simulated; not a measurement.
{"step": "HI* → H* + I*", "face": "TiN(100)", "about": "Part of a network of reactions for the thermal atomic layer deposition of TiN on itself. The slab was cut from the crystal at rev-vdW-DF2's lattice (a = 4.230 Å), and is 6.4 Å thick, with its lowest 50% of atoms held and N and Ti outermost. In rev-vdW-DF2 it had the lowest surface energy of 6 endings with the film's own formula, of 6 low-index faces that aren't polar, each in its smallest cell. In rev-vdW-DF2's tests of this slab with Cl, CO and an adatom, a finer k-mesh than the energies' moved an energy of adsorption by up to 0.03 eV (1.4%), a wider cell (where the site was the same) by 0.010 eV (0.5%), and more held layers by 0.12 eV (6.2%), where the percentages are of those energies' mean size. Its low work function can bring the program's warning of density in the vacuum, but 7.5 Å more vacuum moved the energies of NH₃, NH₂ and Br by under 0.001 eV (0.1% of their binding). Vibrations are taken on a rigid slab, so by the reduced mass the stretch of a bond to one of its N, other than H's, can be a quarter or more too low.", "method": "Plane-wave PAW DFT in our DFT code. rev-vdW-DF2 made the structures and vibrations, from starts that learned potentials proposed, and r²SCAN+rVV10, optB88-vdW and RPBE are single points on those structures. optB88-vdW is close kin to rev-vdW-DF2, so their agreement shows little, and RPBE has no dispersion, so it binds large fragments too weakly. A star marks what is adsorbed. Each fragment is alone in its cell on a clean face, where a film that grows is crowded and rough. Energies are electronic, with no zero-point energy unless they say so. The slab is Ti48N48, with its lowest 48 atoms held, in a cell of 1.07 nm² by 25 Å, with a dipole correction. Its k-mesh is 2×2 shifted for structures and 3×3 for energies, which are extrapolated from a Gaussian smearing of 0.2 eV. Each energy had a search for lower electronic states. rev-vdW-DF2's also tested for a magnet, and the other methods have spin only where it found one. Wavenumbers are with the slab held still, so by the reduced mass the stretch of a bond to one of its atoms is too low, by up to about half where that atom is much the lighter. Reactants and products are each at their lowest found, and apart, from runs that aren't among those timed here. Free molecules and solids were relaxed in rev-vdW-DF2 too, in cells and meshes of their own, and each method has one cutoff for them and the slab. Atoms count as bonded within 1.22 times the sum of their covalent radii plus 0.1 Å, and hollows of different stacking aren't told apart.", "search": "The learned potential PET-MAD began 18 scans and 40 guesses with the bonds half made, and refined the lowest, which it also tried at 24 other places. Another learned potential climbed from 32 copies of the lowest tops. DFT tried 4 of the lowest paths, and a lower one may exist. Moves between sites and conformers are taken to be faster than the step. One calculator jumped between all these structures, which is the likely cause of any warning on its trajectory's energy.", "known_errors": ["Against 15 barriers of small molecules on Ru, Rh, Ir and NiAl, derived from measurements (three are those of functionals that match molecular beams, one of them RPBE), the mean absolute error was 0.41 eV (46% of the mean size) in rev-vdW-DF2, 0.50 (55%) in r²SCAN+rVV10, 0.35 (39%) in optB88-vdW and 0.16 (18%) in RPBE. On average rev-vdW-DF2 put the 7 from the gas 0.56 eV (77%) too low, the 5 splittings on the surface 0.29 eV (31%) too low and the 3 recombinations 0.28 eV (22%) too high. In rev-vdW-DF2, 29 differences between them of over 0.2 eV (0.87 on average) were 58% off, and 86% had the right sign. So rev-vdW-DF2 missed our pass mark (0.2 eV and 25%, with differences under 50% off and 85% right in sign). RPBE met it. Trends between faces are barely tested. No measured case had a halogen, a precursor or a large ligand, or was on Mo or a silicide.", "A random 162 steps were searched again on PET-MAD alone, about three times as hard and from another seed. In rev-vdW-DF2 its top was over 0.1 eV lower (about 14% of a typical barrier) in 24, and that much higher in 11. Only 10 of the lower ones were converged saddles that lead to the products, and those were at most 0.5 eV lower.", "As a test of the program alone, VASP made r²SCAN+rVV10 single points on the same structures for 1099 steps of smaller fragments without spin. Its barriers differed from our DFT code's by a mean 0.004 eV (0.6% of their mean size), and by at most 0.03."], "outcome": "The top is a saddle that was converged on DFT's forces, with a negative curvature along its mode. DFT relaxations from its two sides gave the structures before and after it. Those could stop at 0.05 eV/Å, so either may be a shelf and no true minimum. The saddle's mode hardly changes the reacting I–H distance, so it's mainly another motion, such as a turn, a slide or an approach to the slab.", "top_above_the_reactants_eV": {"rev-vdW-DF2": 0.03, "r²SCAN+rVV10": 0.02, "optB88-vdW": 0.03, "RPBE": 0.04, "range": "0.02 eV, of values near zero (0.01 eV without RPBE)"}, "top_above_the_free_molecule_eV": {"rev-vdW-DF2": -0.34, "r²SCAN+rVV10": -0.41, "optB88-vdW": -0.4, "RPBE": 0.11, "range": "0.52 eV, 165% of their mean size (0.07 eV without RPBE)", "signs": "differ, but only by RPBE's"}, "reaction_energy_eV": {"rev-vdW-DF2": -1.23, "r²SCAN+rVV10": -1.61, "optB88-vdW": -1.35, "RPBE": -1.29, "range": "0.38 eV, 28% of their mean size (0.38 eV without RPBE)", "signs": "agree"}, "rates": {"about": "By transition-state theory, at kT/h over the highest in free energy of the top and the two sides, with no tunnelling, diffusion or count of equivalent paths. Where two fragments meet, a constant is per site, and is to be multiplied by both coverages. The adsorbate's atoms vibrate harmonically on a rigid slab, with imaginary modes and those under 50 cm⁻¹ raised to that, which understates the entropy of what is loosely bound.", "°C": [200, 300, 400], "forward": "In every method its free energy only falls, so it's at the theory's ceiling of kT/h, about 1e13 per s.", "backward": {"rev-vdW-DF2_zero_point_change_to_the_top_eV": -0.03, "rev-vdW-DF2_prefactor_over_the_top_at_300_°C_per_s": "5.5e+13", "log10_rate_constant_per_s": {"rev-vdW-DF2": [0.3, 2.7, 4.5], "r²SCAN+rVV10": [-3.7, -0.6, 1.6], "optB88-vdW": [-1.0, 1.7, 3.6], "RPBE": [-0.3, 2.2, 4.0], "range": [4.0, 3.3, 2.9], "range_without_RPBE": [4.0, 3.3, 2.9]}}, "from_the_gas": {"about": "Of an ideal gas that is trapped at every collision, and then either leaves or takes this step, on 15 sites a nm².", "collisions_per_site_and_s_at_10_Pa": [7100.0, 6500.0, 6000.0], "log10_chance_per_collision": {"rev-vdW-DF2": [0.0, 0.0, 0.0], "r²SCAN+rVV10": [0.0, 0.0, 0.0], "optB88-vdW": [0.0, 0.0, 0.0], "RPBE": [-2.9, -2.5, -2.2], "range": [2.9, 2.5, 2.2], "range_without_RPBE": [0.0, 0.0, 0.0]}}}, "in_rev-vdW-DF2": {"apart": {"HI*": "I to 1 Ti", "H*": "H to 1 Ti", "I*": "I to 1 Ti"}, "along_the_path": {"before": {"eV_against_the_top_on_the_structures_mesh": -0.01, "parting_I1–H2_Å": 1.65, "bonded": "I to 1 Ti"}, "top": {"eV_against_the_top_on_the_structures_mesh": 0.0, "parting_I1–H2_Å": 1.65, "bonded": "I to 1 Ti"}, "after": {"eV_against_the_top_on_the_structures_mesh": -1.02, "parting_I1–H2_Å": 2.55, "bonded": "I to 1 Ti; H to 1 N"}}, "at_the_top": {"bonds_to_the_slab_Å": {"I1–Ti(s)": [3.23]}, "own_bonds_Å": {"I1–H2": 1.65}, "bader_charge_e": -0.04, "bader_charges_e": {"I1": -0.0, "H2": -0.04}, "work_function_eV": {"clean": 3.17, "with_it": 3.19}, "d_band_centre_of_the_bonded_atoms_when_clean_eV": 0.79, "largest_move_of_a_slab_atom_Å": 0.03, "wavenumbers_cm-1": "135i 24 28 50 92 1912", "structure_Å": "I1 0.00 0.00 3.09; H2 -0.41 1.49 2.50; Ti(s) 0.08 -0.36 -0.12"}}, "notes": ["No barrier was sought between the gas and its adsorbed state."], "run_times": ["a search for a fragment's poses with the learned potential PET-MAD (98 atoms): 83 s on 16 vCPUs (AMD EPYC).", "a search for a step's saddles with the learned potential PET-MAD (98 atoms): 936 s on 16 vCPUs (Intel Xeon).", "rev-vdW-DF2 search for a saddle and its ends in our DFT code, with the learned potential PET-MAD choosing the steps, 2 runs (98 atoms): 827 to 2,100 s each on 16 vCPUs (AMD EPYC, Intel Xeon).", "rev-vdW-DF2 relaxation of a slab in our DFT code (96 atoms): 72 s on 16 vCPUs (Intel Xeon).", "rev-vdW-DF2 single point on a slab in our DFT code, with a search for lower electronic states, 3 runs (96 to 98 atoms): 53 to 339 s each on 16 vCPUs (AMD EPYC, Intel Xeon).", "r²SCAN+rVV10 single point on a slab in our DFT code, with a search for lower electronic states, 2 runs (96 to 98 atoms): 141 to 170 s each on 16 vCPUs (AMD EPYC).", "optB88-vdW single point on a slab in our DFT code, with a search for lower electronic states, 2 runs (96 to 98 atoms): 53 to 96 s each on 16 vCPUs (AMD EPYC, Intel Xeon).", "RPBE single point on a slab in our DFT code, with a search for lower electronic states, 2 runs (96 to 98 atoms): 66 to 125 s each on 16 vCPUs (Intel Xeon).", "searches for saddles and their ends with a learned potential, and not DFT (98 atoms): 25 s on one shared H100.", "rev-vdW-DF2 force constants of an adsorbate by finite differences in our DFT code (98 atoms): 223 s on 16 vCPUs (Intel Xeon)."]}